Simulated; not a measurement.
{"formula": "BaF2", "space_group": "P-62m", "property": "spin–orbit splittings at the band edges", "method": {"name": "r²SCAN with spin–orbit coupling", "program": "dft", "known_error": "In our tests on 11 semiconductors with no atom heavier than tellurium, r²SCAN's split-off energies were typically 5% under the measured ones (in Carrier and Wei, arXiv:cond-mat/0403409), while its gaps are usually too narrow, and its spin splittings have had only one test against measurement (Sakano et al., arXiv:1205.3005)."}, "notes": ["The bands, and so the gap, were made self-consistent with spin–orbit coupling, with no atom moved.", "The remaining notes are on the crystal's structure and ground state.", "The gap of a halide in r²SCAN is typically 25 to 35% too narrow, by our tests."], "values": {"r²SCAN_gap_without_the_coupling_eV": 7.08, "r²SCAN_gap_with_the_coupling_eV": 7.04, "valence_top_at": "Γ", "conduction_bottom_at": "Γ", "valence_split_off_energy_eV": 0.15, "valence_spin_splitting_meV": 0, "valence_spin_splitting_coefficient_α_eV_Å": "under 0.05", "conduction_spin_splitting_meV": 0, "conduction_spin_splitting_coefficient_α_eV_Å": "under 0.05"}, "measured": ["Measured on BaF2 (Fm-3m): band gap 10.59 eV.", "Measured on BaF2 (Fm-3m): band gap 10.5 eV."], "structure": {"cell": {"a": 6.813, "c": 3.976}, "sites": [["Ba", "1a", 0, 0, 0], ["Ba", "2d", "1/3", "2/3", 0.5], ["F", "3f", 0.4145, 0, 0], ["F", "3g", 0.7434, 0, 0.5]], "relaxed_in": "r²SCAN", "starting_structure": "a calculated one from the Open Quantum Materials Database"}, "ground_state": {"method": "r²SCAN", "program": "dft", "energy_above_hull_meV_per_atom": 24, "magnetic_order": "none"}, "notes_on_the_results": {"notes": ["Without the coupling, the valence edge at Γ has three levels within 30 meV. With it, the second pair of levels there lies 19 meV lower than the first, and the third 158 meV lower. That fits one threefold level which the crystal field has split, with a split-off energy of 146 meV, though the levels' orbitals weren't examined.", "Without the coupling, the conduction edge isn't a threefold level that lies clear of the other bands, so it gets no split-off energy.", "Spins at the valence edge: the band's two branches lie within 1 meV of each other. Near Γ they have no splitting that is linear in k, or one with a coefficient under 0.05 eV Å.", "Spins at the conduction edge: the band's two branches lie within 1 meV of each other. Near Γ they have no splitting that is linear in k, or one with a coefficient under 0.05 eV Å.", "The remaining notes are on the crystal's structure and ground state.", "The crystal lies 24 meV per atom above another structure of this formula, a measured one (COD 9009004) in space group Fm-3m."]}, "run_times": {"this_property": ["r²SCAN+SOC single point with band energies (9 atoms, 96 k-points, with a search for the band edges over many further k-points): 14 s on 16 vCPUs (AMD EPYC)."]}}